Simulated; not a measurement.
{"formula": "LaMg3Ga2", "space_group": "C2/m", "property": "plasma frequency and Fermi velocity", "method": {"name": "r²SCAN", "program": "The DFT code and BoltzTraP2 26.3.1", "known_error": "In our tests on 28 metals, its plasma frequencies missed the measured ones by 13% in the median and were mostly too high, most of all in the magnets Fe and FeSn, at 1.7 and 2.6 times the measured."}, "notes": ["BoltzTraP2 interpolated the bands from 614 irreducible k-points. The sums over the Fermi surface are at 300 K, without spin–orbit coupling. The plasma frequency is Drude's, unscreened. All electrons are taken to have one mean free path λ, which isn't calculated. Correlations that make electrons heavier are left out."], "values": {"plasma_frequency_eV": 3.15, "rms_fermi_velocity_1e5_m_per_s": 5.14, "resistivity_times_mean_free_path_1e-16_ohm_m2": 26.9, "lowest_plasma_frequency_eV": 2.98, "highest_plasma_frequency_eV": 3.35, "resistivity_times_mean_free_path_along_best_axis_1e-16_ohm_m2": 23.5, "resistivity_times_mean_free_path_along_worst_axis_1e-16_ohm_m2": 30.3}, "structure": {"cell": {"a": 16.501, "b": 4.488, "c": 8.307, "beta": 116.56}, "sites": [["La", "4i", 0.1465, 0, 0.0683], ["Mg", "4i", 0.0427, 0, 0.3691], ["Mg", "4i", 0.3157, 0, 0.5493], ["Mg", "4i", 0.3983, 0, 0.2985], ["Ga", "4i", 0.2, 0, 0.7128], ["Ga", "4i", 0.4834, 0, 0.842]], "relaxed_in": "r²SCAN", "starting_structure": "a calculated one from the Alexandria database"}, "ground_state": {"method": "r²SCAN", "program": "dft", "energy_above_hull_meV_per_atom": 25, "magnetic_order": "none"}, "notes_on_the_results": {"notes": ["The plasma frequency is 3.35 eV at 17° from a, 3.12 along b and 2.98 at 17° from the normal to the ab plane, with a root mean square of 3.15. On their own k-mesh, these sums have 0.33 states per eV and atom at the Fermi level.", "The resistivity times λ is 23.5 × 10⁻¹⁶ Ω m² at 18° from a, 27.9 along b and 30.3 at 18° from the normal to the ab plane, with a harmonic mean of 26.9."]}, "run_times": {"this_property": ["r²SCAN single point with band energies, 5 runs (12 atoms, 200 k-points): from 14 s (bands at 85 k-points) to 31 s (bands at 614 k-points) on 16 vCPUs (AMD EPYC), summing to 1.9 min.", "BoltzTraP2, band interpolation and Boltzmann transport, 3 runs (12 atoms, 6 bands): from 4 s (85 irreducible k-points) to 5 s (614 irreducible k-points) on 4 vCPUs (AMD EPYC), summing to 13 s.", "Together these used 32 vCPU-minutes."]}}